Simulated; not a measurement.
{"formula": "Tl3Sc2VS6", "space_group": "C2/m", "property": "magnetic ground state among collinear orders", "method": {"name": "r²SCAN", "program": "dft", "known_error": "On insulators without a U in our tests, it told rightly whether a magnet has a net moment or is an antiferromagnet in 124 of 135, missed measured ordered moments by 0.4 μB on average, and gave an order to 9 of 22 that really have none. Its competing phases and elements may have used any of our builds. Put on one zero, their energies agreed within 0.13 meV per atom in nine of ten, but about one magnetic run in fifty ended in another state."}, "notes": ["The moments are spins alone, and a site's is that within a sphere whose radius is about 0.4 of its atom's shortest bond.", "The values with spin–orbit coupling rest on a further run, with no atom moved and the spins started along c. All the others leave it out."], "caution": "Some of these results are doubtful; see the notes after them.", "values": {"magnetic_order": "ferromagnetic", "kind_of_order_is_decided_in_this_method": true, "net_moment_μB_per_formula_unit": 2.0, "magnetisation_T": 0.086, "site_moments_μB": {"V": 1.77}, "with_spin_orbit": {"sizes_of_spin_moments_μB": {"V": 1.77}, "net_spin_moment_μB_per_formula_unit": 2.0}, "without_it_on_the_same_k_points": {"sizes_of_spin_moments_μB": {"V": 1.77}, "net_spin_moment_μB_per_formula_unit": 2.0}, "list_of_orders": [{"order": "parallel spins", "energy_meV_per_magnetic_atom": 0}, {"order": "spins opposed in none of the V–V pairs at 6.45 Å and all at 7.76 Å", "energy_meV_per_magnetic_atom": 1.3}, {"order": "spins opposed in half of the V–V pairs at 6.45 Å and all at 7.76 Å", "energy_meV_per_magnetic_atom": 1.4}, {"order": "spins opposed in half of the V–V pairs at 6.45 Å and none at 7.76 Å", "energy_meV_per_magnetic_atom": 1.5}, {"order": "spins opposed in all of the V–V pairs at 6.45 Å and all at 7.76 Å", "energy_meV_per_magnetic_atom": 1.5}]}, "structure": {"cell": {"a": 6.509, "b": 11.149, "c": 7.764, "beta": 106.48}, "sites": [["Tl", "2a", 0, 0, 0], ["Tl", "4g", 0, 0.3296, 0], ["Sc", "4h", 0, 0.1654, 0.5], ["V", "2d", 0, 0.5, 0.5], ["S", "4i", 0.2385, 0, 0.6911], ["S", "8j", 0.2219, 0.3403, 0.6833]], "relaxed_in": "r²SCAN", "starting_structure": "a calculated one from the Alexandria database"}, "ground_state": {"method": "r²SCAN", "program": "dft", "energy_above_hull_meV_per_atom": 33}, "notes_on_the_results": {"notes": ["By their coarse meshes of k-points, the list's energies can be several meV off.", "This is the lowest state found from seven collinear starts. The list's distances and energies, per V, are from rougher runs with fewer k-points, on the structure relaxed from parallel spins. With the full k-points, and relaxed only where that promised a gain, the best other state lies 1.3 meV per V higher. The list leaves out further states, from +4.0 up.", "Calculated moments can open a gap as narrow as this crystal's in one that is really a metal, as r²SCAN's do in TaSe₂, though a real gap may also be wider."]}}